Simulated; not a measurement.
{"property": "hyperfine couplings of a paramagnetic defect, as ESR and ENDOR would see them", "host": "zinc-blende GaP", "formula": "GaP", "defect": "Si on a site of Ga next to a vacancy of P", "symbol": "Si_Ga–v_P", "charge": -1, "spin_S": "1/2", "method": "Every coupling is calculated by DFT, and not measured, in the plane-wave PAW program VASP 6.6.1 (a patched build), with the tensors as in Szász, Hornos, Marsman and Gali (Phys. Rev. B 88, 075202). Each is under its method's name: the screened hybrid HSE06; DD-PBE0, an unscreened hybrid with a share of 1/ε∞ = 0.107 of exact exchange (with ε∞ from r²SCAN in our DFT code); the meta-GGA r²SCAN; or the GGA PBEsol. With less exact exchange a trapped carrier tends to spread further. The cell has 216 sites, on r²SCAN's lattice from our DFT code, with one mean-value k-point, a cutoff of 280 eV and the PAW files Ga_GW, P_GW and Si_GW. The starting structure and the spin came from an earlier search over sites, shapes and spins, in r²SCAN and HSE06 in our DFT code. HSE06 relaxed it at that spin, aiming at forces under 0.05 eV/Å. Each method was then made self-consistent at that one structure and spin, from HSE06's orbitals. To show the one k-point's error, which is probably smaller in the hybrids, PBEsol was also run on a 2×2×2 Monkhorst–Pack mesh. It leaves out the frozen core's polarisation at Ga, P and Si. No quadrupole coupling is given for Ga, as the field gradient there depends too much on the PAW file or on spin–orbit coupling. The calculation is scalar-relativistic, with no spin–orbit coupling, and so has no g shift and no orbital term. It has no vibrations either. Nuclear spins, moments and abundances are from EasySpin's table, after Stone (IAEA INDC(NDS)-0658 and 0650).", "lab_check": "For nuclei other than transition-metal guests' own, the method passed its check against 73 measured couplings of 45 centres: HSE06's median error in a coupling's size was 7%, with 65 within 30%. DD-PBE0's was 7%, r²SCAN's 10% and PBEsol's 19%. HSE06's median error in 16 measured quadrupole couplings' sizes was 8%, and 58 of 71 centres had the point group of their source's model. Signs weren't checked, and many of the measured values were read from abstracts or from others' tables. Another 8 measured centres have no finished calculation.", "known_error": "In tests in HSE06 on a few centres, the largest coupling of the atom with the most spin changed by up to 7% in a cell twice as large (5 centres, in SiC, AlN, Si₃N₄ and HfO₂), by up to 3% with a higher cutoff and finer grids (9 centres), and by under 1% when relaxed further (10). In the first two of those tests, weaker couplings changed by up to 11% and 6%. All of those were at the Γ point. For five more centres in smaller cells of InGaZnO₄, In₂O₃ and ZnO, three of them at a mean-value point, the higher cutoff and finer grids changed none by over 4%. In narrower gaps the spin reaches further, and the errors are larger: for Se⁺ in Si, in PBEsol, 512 sites on a mesh changed the nearest Si's coupling by about 20%, and a weaker one by over a factor of two. Each PAW file was tested on a few small radicals or free ions, against all-electron X2C in PySCF in the same functional, with the coupling's operator by our own code. Each isotope below has VASP's error in a for the worst test with s-like spin, and for the worst with pure p or d spin, whose a comes from polarisation alone, where there was such a test. Those errors are percentages of the all-electron HSE06 value, and a positive one lies on the side away from zero. With p or d spin, much of r²SCAN's and PBEsol's difference from HSE06 in a is this error in the core's treatment, so b and the atoms' spins compare the functionals more fairly. The field gradients weren't tested in that way. Quadrupole couplings of B, Zn, Ga, Ge and In may be somewhat off. Searching 61 defects again, with three times the random moves, found a lower state at 7 of their 183 stable charges (4%).", "definitions": "Couplings are for H = S·A·I, with the state's whole spin S, and include the sign of the isotope's magnetic moment. The isotropic part a is the contact term. The axial part b is half of the dipolar principal value of largest size, so an axial tensor has a + 2b along its axis and a − b across it. At g = 2, 28.0 MHz splits a line by 1 mT. Vzz is the electric field gradient's principal value of largest size, and η is |Vxx − Vyy|/|Vzz|. In the methods other than HSE06, b and Vzz are from the principal values whose axes lie nearest to HSE06's. An atom's spin is the net spin, in electrons, of all the space that is nearer to it than to any other atom, so a vacancy's is shared among its neighbours. The parts by angular momentum are those within its PAW sphere, which misses much of a diffuse orbital and can take in some of a neighbour's. Places are in Å from the defect's middle. They and the axes are in the Cartesian frame of the primitive cell below. A small v is a vacancy.", "notes": ["The search met a lower state, at this charge or another, in which the host had rearranged further or another defect had formed. That state wasn't taken as a start."], "structure_in_HSE06": {"in_words": "One Si lies on a 4-fold site of Ga, with 3 P at 2.32 to 2.36 Å. A 4-fold site of P is empty, 2.15 Å from the Si. Of the host's other atoms, these have drawn together: Ga–Ga from 3.86 to 2.69 Å.", "atoms_as_element_x_y_z_spin": ["Si -0.62 0.64 0.60 0.05", "Ga -0.27 -1.97 -1.57 0.04", "Ga 1.62 -2.02 0.35 0.05", "Ga 1.84 0.61 -1.88 0.40", "P -2.07 2.08 -0.49 0.00", "P 0.50 2.07 2.07 0.00", "P -2.05 -0.52 2.07 0.03"]}, "spin_on_all_atoms_by_element": {"HSE06": {"Ga": 0.6, "P": 0.36, "Si": 0.05}, "DD-PBE0": {"Ga": 0.57, "P": 0.38, "Si": 0.05}, "r²SCAN": {"Ga": 0.57, "P": 0.38, "Si": 0.05}, "PBEsol": {"Ga": 0.55, "P": 0.39, "Si": 0.06}, "PBEsol on the mesh": {"Ga": 0.56, "P": 0.39, "Si": 0.05}}, "isotopes": {"²⁹Si": {"I": "1/2", "γ/2π_MHz/T": -8.465, "natural_abundance_percent": 4.6832, "tests_on_radicals": {"with s-like spin": {"all_electron_a_in_HSE06_MHz": -416, "VASP's_error_percent": {"HSE06": 1, "r²SCAN": -5, "PBEsol": 2}}, "with pure p spin": {"all_electron_a_in_HSE06_MHz": -145, "VASP's_error_percent": {"HSE06": 3, "r²SCAN": -15, "PBEsol": 8}}, "VASP's_error_in_b_in_HSE06_percent": -1}}, "⁶⁹Ga": {"I": "3/2", "γ/2π_MHz/T": 10.248, "Q_barn": 0.171, "natural_abundance_percent": 60.108, "tests_on_radicals": {"with s-like spin": {"all_electron_a_in_HSE06_MHz": 1783, "VASP's_error_percent": {"HSE06": 1, "r²SCAN": -4, "PBEsol": 1}}, "with pure p spin": {"all_electron_a_in_HSE06_MHz": -310, "VASP's_error_percent": {"HSE06": 6, "r²SCAN": 39, "PBEsol": 2}}, "VASP's_error_in_b_in_HSE06_percent": 3}}, "³¹P": {"I": "1/2", "γ/2π_MHz/T": 17.251, "natural_abundance_percent": 100.0, "tests_on_radicals": {"with s-like spin": {"all_electron_a_in_HSE06_MHz": 1159, "VASP's_error_percent": {"HSE06": 2, "r²SCAN": -4, "PBEsol": 3}}, "with pure p spin": {"all_electron_a_in_HSE06_MHz": 131, "VASP's_error_percent": {"HSE06": 14, "r²SCAN": -21, "PBEsol": 31}}, "VASP's_error_in_b_in_HSE06_percent": -1}}}, "about_the_shells": "No symmetry was imposed on the runs. The approximate point group has those of the crystal's operations that keep the nearby atoms within 0.07 Å (0.2 Å in a flexible network, if its bonds match), and the main spins and their couplings within 15%, in HSE06 or on a mesh if one was run. Spins and tensors are averaged over it, since the supercell and its k-point often have less symmetry than the defect. Where they split like nuclei by more than that, the group found is too low. A shell is the nuclei of one element that lie about as far from the defect's middle and whose principal values match within about 5% of the largest, by symmetry or by chance. Its values are their mean, and its place, neighbours and axis are those of one of them. Only the defect's own atoms, those with the most spin and the most strongly coupled are given, and none that lies nearly as close to the defect's image in the next cell. The values are for one frozen structure, whose spin can be gathered on fewer atoms than ESR finds. A real centre that hops or tunnels between like distortions shows their average, and one on another of the host's sites may differ.", "approximate_point_group": "C1", "shells": [{"nucleus": "²⁹Si", "count": 1, "role": "the defect's own", "place_Å": "-0.62 0.64 0.60", "from_the_nearest_atom_with_the_most_spin_Å": 3.49, "neighbours": "3 P at 2.32 to 2.36 Å", "spin_on_each_atom": {"HSE06": 0.047, "DD-PBE0": 0.051, "r²SCAN": 0.051, "PBEsol": 0.058, "PBEsol on the mesh": 0.052}, "spin_in_its_sphere_in_HSE06": {"s": 0.011, "p": 0.006, "d": 0.001}, "isotropic_a_MHz": {"HSE06": -101, "DD-PBE0": -106, "r²SCAN": -121, "PBEsol": -116, "PBEsol on the mesh": -97.4}, "axial_b_MHz": {"HSE06": -4.47, "DD-PBE0": -4.2, "r²SCAN": -5.22, "PBEsol": -3.84, "PBEsol on the mesh": -3.25}, "principal_values_in_HSE06_MHz": [-110, -99.9, -93.3], "axis_of_b_in_HSE06": "-0.30 0.94 0.18"}, {"nucleus": "⁶⁹Ga", "count": 1, "role": "the one with the most spin in HSE06", "place_Å": "1.84 0.61 -1.88", "neighbours": "3 P at 2.39 to 2.41 Å", "spin_on_each_atom": {"HSE06": 0.399, "DD-PBE0": 0.368, "r²SCAN": 0.386, "PBEsol": 0.328, "PBEsol on the mesh": 0.333}, "spin_in_its_sphere_in_HSE06": {"s": 0.148, "p": 0.179, "d": -0.002}, "isotropic_a_MHz": {"HSE06": 2343, "DD-PBE0": 2179, "r²SCAN": 2222, "PBEsol": 1936, "PBEsol on the mesh": 1964}, "axial_b_MHz": {"HSE06": 72.0, "DD-PBE0": 66.3, "r²SCAN": 72.1, "PBEsol": 57.8, "PBEsol on the mesh": 58.5}, "principal_values_in_HSE06_MHz": [2487, 2272, 2270], "axis_of_b_in_HSE06": "0.58 0.60 -0.54"}, {"nucleus": "⁶⁹Ga", "count": 1, "place_Å": "1.62 -2.02 0.35", "from_the_nearest_atom_with_the_most_spin_Å": 3.45, "neighbours": "3 P at 2.40 to 2.55 Å and 1 Ga at 2.69 Å", "spin_on_each_atom": {"HSE06": 0.048, "DD-PBE0": 0.047, "r²SCAN": 0.044, "PBEsol": 0.047, "PBEsol on the mesh": 0.042}, "spin_in_its_sphere_in_HSE06": {"s": 0.014, "p": 0.01, "d": 0.008}, "isotropic_a_MHz": {"PBEsol": 242, "PBEsol on the mesh": 162}, "axial_b_MHz": {"HSE06": 6.95, "DD-PBE0": 6.08, "r²SCAN": 7.5, "PBEsol": 4.89, "PBEsol on the mesh": 4.65}, "principal_values_in_HSE06_MHz": [236, 219, 212], "axis_of_b_in_HSE06": "0.95 -0.02 0.32"}, {"nucleus": "³¹P", "count": 1, "place_Å": "3.32 -0.63 -3.31", "from_the_nearest_atom_with_the_most_spin_Å": 2.41, "neighbours": "4 Ga at 2.35 to 2.41 Å", "spin_on_each_atom": {"HSE06": 0.069, "DD-PBE0": 0.07, "r²SCAN": 0.07, "PBEsol": 0.068, "PBEsol on the mesh": 0.065}, "spin_in_its_sphere_in_HSE06": {"s": 0.008, "p": 0.029, "d": 0.003}, "isotropic_a_MHz": {"HSE06": 156, "DD-PBE0": 149, "r²SCAN": 163, "PBEsol": 141, "PBEsol on the mesh": 145}, "axial_b_MHz": {"HSE06": 19.5, "DD-PBE0": 19.9, "r²SCAN": 19.6, "PBEsol": 19.2, "PBEsol on the mesh": 17.4}, "principal_values_in_HSE06_MHz": [195, 138, 135], "axis_of_b_in_HSE06": "0.67 -0.38 -0.64"}, {"nucleus": "³¹P", "count": 1, "place_Å": "0.63 2.09 -3.31", "from_the_nearest_atom_with_the_most_spin_Å": 2.39, "neighbours": "4 Ga at 2.35 to 2.39 Å", "spin_on_each_atom": {"HSE06": 0.06, "DD-PBE0": 0.06, "r²SCAN": 0.059, "PBEsol": 0.058, "PBEsol on the mesh": 0.059}, "spin_in_its_sphere_in_HSE06": {"s": 0.006, "p": 0.023, "d": 0.003}, "isotropic_a_MHz": {"HSE06": 129, "DD-PBE0": 126, "r²SCAN": 133, "PBEsol": 122, "PBEsol on the mesh": 114}, "axial_b_MHz": {"HSE06": 15.9, "DD-PBE0": 15.9, "r²SCAN": 15.5, "PBEsol": 14.7, "PBEsol on the mesh": 15.8}, "principal_values_in_HSE06_MHz": [161, 115, 111], "axis_of_b_in_HSE06": "0.40 -0.64 0.65"}, {"nucleus": "⁶⁹Ga", "count": 1, "place_Å": "1.98 3.44 -4.68", "from_the_nearest_atom_with_the_most_spin_Å": 3.99, "neighbours": "4 P at 2.36 to 2.37 Å", "spin_on_each_atom": {"HSE06": 0.025, "DD-PBE0": 0.025, "r²SCAN": 0.024, "PBEsol": 0.026, "PBEsol on the mesh": 0.024}, "spin_in_its_sphere_in_HSE06": {"s": 0.008, "p": 0.012, "d": 0.003}, "isotropic_a_MHz": {"HSE06": 121, "DD-PBE0": 126, "r²SCAN": 120, "PBEsol": 130, "PBEsol on the mesh": 118}, "axial_b_MHz": {"HSE06": 6.17, "DD-PBE0": 6.05, "r²SCAN": 6.33, "PBEsol": 5.82, "PBEsol on the mesh": 5.47}, "principal_values_in_HSE06_MHz": [134, 116, 114], "axis_of_b_in_HSE06": "0.81 0.41 -0.43"}, {"nucleus": "³¹P", "count": 2, "place_Å": "3.29 2.06 -0.63", "from_the_nearest_atom_with_the_most_spin_Å": 2.4, "neighbours": "4 Ga at 2.35 to 2.40 Å", "spin_on_each_atom": {"HSE06": 0.042, "DD-PBE0": 0.042, "r²SCAN": 0.043, "PBEsol": 0.041, "PBEsol on the mesh": 0.041}, "spin_in_its_sphere_in_HSE06": {"s": 0.005, "p": 0.018, "d": 0.002}, "isotropic_a_MHz": {"HSE06": 100.0, "DD-PBE0": 96.5, "r²SCAN": 104, "PBEsol": 94.3, "PBEsol on the mesh": 94.0}, "axial_b_MHz": {"HSE06": 12.0, "DD-PBE0": 12.0, "r²SCAN": 12.0, "PBEsol": 11.4, "PBEsol on the mesh": 11.6}, "principal_values_in_HSE06_MHz": [124, 89.1, 86.9], "axis_of_b_in_HSE06": "0.68 0.64 0.35"}, {"nucleus": "⁶⁹Ga", "count": 1, "place_Å": "4.69 0.71 -4.68", "from_the_nearest_atom_with_the_most_spin_Å": 4.0, "neighbours": "4 P at 2.35 to 2.37 Å", "spin_on_each_atom": {"HSE06": 0.024, "DD-PBE0": 0.024, "r²SCAN": 0.023, "PBEsol": 0.024, "PBEsol on the mesh": 0.025}, "spin_in_its_sphere_in_HSE06": {"s": 0.007, "p": 0.012, "d": 0.004}, "isotropic_a_MHz": {"HSE06": 102, "DD-PBE0": 103, "r²SCAN": 101, "PBEsol": 101, "PBEsol on the mesh": 118}, "axial_b_MHz": {"HSE06": 6.24, "DD-PBE0": 6.07, "r²SCAN": 6.39, "PBEsol": 5.75, "PBEsol on the mesh": 5.74}, "principal_values_in_HSE06_MHz": [115, 97.0, 95.2], "axis_of_b_in_HSE06": "0.45 0.76 -0.46"}], "agreement_between_methods": {"about": "Each is against HSE06. The overlap is 1 − Σ|s − s′|/Σ(|s| + |s′|) over all atoms, and is 1 where their spins are the same. The counts and the mean are over the shells above that have a principal value of 5 MHz or more in HSE06, and the mean is of the changes' sizes, in the principal value whose axis lies nearest to that of HSE06's largest.", "DD-PBE0": {"overlap_of_the_atoms'_spins": 0.97, "shells_with_the_same_sign_of_a": "8 of 8", "same_strongest_shell": true, "mean_change_in_the_largest_principal_value_percent": 3}, "r²SCAN": {"overlap_of_the_atoms'_spins": 0.97, "shells_with_the_same_sign_of_a": "8 of 8", "same_strongest_shell": true, "mean_change_in_the_largest_principal_value_percent": 4}, "PBEsol": {"overlap_of_the_atoms'_spins": 0.92, "shells_with_the_same_sign_of_a": "8 of 8", "same_strongest_shell": true, "mean_change_in_the_largest_principal_value_percent": 8}}, "host_crystal": {"space_group": "F-43m", "primitive_cell_Å": ["2.7260 -2.7260 0.0000", "-2.7260 0.0000 -2.7260", "2.7260 2.7260 0.0000"], "supercell_matrix": [[-3, -6, -3], [-3, 0, 3], [-3, 0, -3]], "nearest_image_Å": 16.4}, "run_times": ["a rough start in PBEsol or PBEsol+U, an HSE06 relaxation, and the couplings in HSE06 and then in the three other methods, and in PBEsol on a mesh, in VASP (215 atoms): 7,163 s on 32 vCPUs (AMD EPYC)."]}